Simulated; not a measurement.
{"material": "amorphous Er₀.₆La₀.₄O₁.₅ on 4H-SiC", "family": "amorphous insulators on GaN and silicon carbide", "design": {"channel": "4H-SiC", "host": "Er", "guest": "La", "share": 0.4, "nitrogen": 0}, "what": "one periodic stack of amorphous Er₀.₆La₀.₄O₁.₅ and 4H-SiC(0001), with two interfaces", "formula": "Er22La14C120H24O66Si120", "method": "Quenched from the melt with the learned potential PET-MAD, and partly relaxed in r²SCAN (our DFT code) with the channel's inner planes held. The barriers use this stack's line-up, HSE06 edges for the channel, and dielectric-dependent PBE0 edges for the vibrating glass. The channel is two mirrored halves, whose backs are capped with hydrogen and face each other across a gap.", "check_against_measurements": {"summary": "Barriers for holes were compared with 18 photoemission values from three groups, mostly of simple oxides on GaN. A change of insulator within one group's values was 0.63 eV off, against 1.03 eV for predicting no change, but among the metal oxides alone it was hardly better than predicting no change. Barriers for electrons failed the same check (1.6 eV off, no better than no change), and oxynitrides, the interface's own dipole and the other properties are unchecked.", "properties": {"barrier for holes": {"bar": "missed, with an error in a change of 0.63 eV, where 0.5 was allowed and predicting no change gives 1.03", "least_change_taken_as_resolved": "0.65 eV"}}, "failed": {"barrier for electrons": "an error in a change of 1.63 eV, against a bar of 0.50 and 1.60 for predicting no change"}}, "known_limit": "Against 12 measured cases on GaN and SiC, ten of this method's conduction edges were within about 0.8 eV, as often high as low. MgO's was about 3 eV too low, and that of an oxide of Al and Ti 1.5 eV too high. So a change in the barrier for electrons between insulators was no better than predicting none. Where our DFT code holds a lanthanide's 4f shell in the core, it uses pslibrary's PAW files with an added f projector. That projector was set by agreement with VASP, so a repeat in VASP isn't wholly independent.", "caveats": ["The learned potential treated Er as Y. DFT has Er with its 4f shell in the core, so the edges leave out any 4f levels.", "By our own rule, a cell is partly crystallised if its cations' strongest Bragg peak is over half a perfect crystal's. Glassy ones have 0.15 to 0.4 of it, and some lie between.", "The hybrid's gaps of these glasses can miss those of real films by about 2 eV either way. Silica's is 9.9 eV against a measured 8.9 (Afanas'ev and Stesmans, 2000), and MgO's barriers on GaN are 2.3 eV for holes and 0.1 for electrons, against a measured 1.2 and 2.8 (Supardan and colleagues, 2019)."], "quench_ps": 13.8, "partly_crystallised": false, "strongest_bragg_peak_of_the_cations": 0.357, "barriers_ev": {"electrons": 0.926, "holes": 1.384}, "r2scan_gap_at_one_k_point_ev": 1.793, "largest_force_left_ev_angstrom": 0.039, "structure_from_learned_potential": {"lattice_angstrom": [[9.228, 5.328, 0.0], [-9.228, 5.328, 0.0], [0.0, 0.0, 46.868]], "sites_fractional": [["Si", 0.9994, 0.4984, 0.5867], ["Si", 0.1664, 0.8315, 0.5848], ["Si", 0.9988, 0.0023, 0.585], ["Si", 0.1654, 0.3316, 0.5838], ["Si", 0.3394, 0.6664, 0.5851], ["Si", 0.3306, 0.1681, 0.5856], ["Si", 0.5031, 0.5023, 0.5854], ["Si", 0.6683, 0.834, 0.5804], ["Si", 0.4974, 0.9994, 0.5849], ["Si", 0.6623, 0.3301, 0.5865], ["Si", 0.8369, 0.6685, 0.5858], ["Si", 0.8256, 0.1623, 0.5844], ["C", 0.1682, 0.6642, 0.5723], ["C", 0.3313, 0.0005, 0.5717], ["C", 0.1654, 0.1659, 0.5708], ["C", 0.3348, 0.4994, 0.5712], ["C", 0.5003, 0.8342, 0.5706], ["C", 0.4991, 0.3334, 0.5719], ["C", 0.6696, 0.6665, 0.5712], ["C", 0.834, 0.0013, 0.5701], ["C", 0.6626, 0.166, 0.5711], ["C", 0.8327, 0.4988, 0.5727], ["C", 0.0004, 0.8346, 0.5715], ["C", 0.9967, 0.3318, 0.5719], ["Si", 0.1666, 0.6657, 0.5316], ["Si", 0.3329, 0.0005, 0.5314], ["Si", 0.1666, 0.1663, 0.531], ["Si", 0.3335, 0.4997, 0.5311], ["Si", 0.5, 0.8336, 0.5305], ["Si", 0.4997, 0.3331, 0.5316], ["Si", 0.6673, 0.6664, 0.5308], ["Si", 0.8336, 0.0003, 0.5303], ["Si", 0.6657, 0.167, 0.5312], ["Si", 0.8332, 0.4996, 0.5319], ["Si", 0.0002, 0.8336, 0.5313], ["Si", 0.9992, 0.3334, 0.5314], ["C", 0.1667, 0.5, 0.5177], ["C", 0.3333, 0.8333, 0.5177], ["C", 0.1667, 1.0, 0.5177], ["C", 0.3333, 0.3333, 0.5177], ["C", 0.5, 0.6667, 0.5177], ["C", 0.5, 0.1667, 0.5177], ["C", 0.6667, 0.5, 0.5177], ["C", 0.8333, 0.8333, 0.5177], ["C", 0.6667, 1.0, 0.5177], ["C", 0.8333, 0.3333, 0.5177], ["C", 0.0, 0.6667, 0.5177], ["C", 0.0, 0.1667, 0.5177], ["Si", 0.1667, 0.5, 0.4773], ["Si", 0.3333, 0.8333, 0.4773], ["Si", 0.1667, 1.0, 0.4773], ["Si", 0.3333, 0.3333, 0.4773], ["Si", 0.5, 0.6667, 0.4773], ["Si", 0.5, 0.1667, 0.4773], ["Si", 0.6667, 0.5, 0.4773], ["Si", 0.8333, 0.8333, 0.4773], ["Si", 0.6667, 1.0, 0.4773], ["Si", 0.8333, 0.3333, 0.4773], ["Si", 0.0, 0.6667, 0.4773], ["Si", 0.0, 0.1667, 0.4773], ["C", 0.1667, 0.6667, 0.4638], ["C", 0.3333, 0.0, 0.4638], ["C", 0.1667, 0.1667, 0.4638], ["C", 0.3333, 0.5, 0.4638], ["C", 0.5, 0.8333, 0.4638], ["C", 0.5, 0.3333, 0.4638], ["C", 0.6667, 0.6667, 0.4638], ["C", 0.8333, 0.0, 0.4638], ["C", 0.6667, 0.1667, 0.4638], ["C", 0.8333, 0.5, 0.4638], ["C", 0.0, 0.8333, 0.4638], ["C", 0.0, 0.3333, 0.4638], ["Si", 0.1667, 0.6667, 0.4235], ["Si", 0.3333, 0.0, 0.4235], ["Si", 0.1667, 0.1667, 0.4235], ["Si", 0.3333, 0.5, 0.4235], ["Si", 0.5, 0.8333, 0.4235], ["Si", 0.5, 0.3333, 0.4235], ["Si", 0.6667, 0.6667, 0.4235], ["Si", 0.8333, 0.0, 0.4235], ["Si", 0.6667, 0.1667, 0.4235], ["Si", 0.8333, 0.5, 0.4235], ["Si", 0.0, 0.8333, 0.4235], ["Si", 0.0, 0.3333, 0.4235], ["C", 1.0, 0.5, 0.4102], ["C", 0.1667, 0.8333, 0.4102], ["C", 0.0, 0.0, 0.4102], ["C", 0.1667, 0.3333, 0.4102], ["C", 0.3333, 0.6667, 0.4102], ["C", 0.3333, 0.1667, 0.4102], ["C", 0.5, 0.5, 0.4102], ["C", 0.6667, 0.8333, 0.4102], ["C", 0.5, 1.0, 0.4102], ["C", 0.6667, 0.3333, 0.4102], ["C", 0.8333, 0.6667, 0.4102], ["C", 0.8333, 0.1667, 0.4102], ["Si", 1.0, 0.5, 0.3698], ["Si", 0.1667, 0.8333, 0.3698], ["Si", 0.0, 0.0, 0.3698], ["Si", 0.1667, 0.3333, 0.3698], ["Si", 0.3333, 0.6667, 0.3698], ["Si", 0.3333, 0.1667, 0.3698], ["Si", 0.5, 0.5, 0.3698], ["Si", 0.6667, 0.8333, 0.3698], ["Si", 0.5, 1.0, 0.3698], ["Si", 0.6667, 0.3333, 0.3698], ["Si", 0.8333, 0.6667, 0.3698], ["Si", 0.8333, 0.1667, 0.3698], ["C", 0.1667, 0.6667, 0.3564], ["C", 0.3333, 0.0, 0.3564], ["C", 0.1667, 0.1667, 0.3564], ["C", 0.3333, 0.5, 0.3564], ["C", 0.5, 0.8333, 0.3564], ["C", 0.5, 0.3333, 0.3564], ["C", 0.6667, 0.6667, 0.3564], ["C", 0.8333, 0.0, 0.3564], ["C", 0.6667, 0.1667, 0.3564], ["C", 0.8333, 0.5, 0.3564], ["C", 0.0, 0.8333, 0.3564], ["C", 0.0, 0.3333, 0.3564], ["H", 0.1667, 0.6667, 0.3335], ["H", 0.3333, 0.0, 0.3335], ["H", 0.1667, 0.1667, 0.3335], ["H", 0.3333, 0.5, 0.3335], ["H", 0.5, 0.8333, 0.3335], ["H", 0.5, 0.3333, 0.3335], ["H", 0.6667, 0.6667, 0.3335], ["H", 0.8333, 0.0, 0.3335], ["H", 0.6667, 0.1667, 0.3335], ["H", 0.8333, 0.5, 0.3335], ["H", 0.0, 0.8333, 0.3335], ["H", 0.0, 0.3333, 0.3335], ["Si", 0.0021, 0.5031, 0.0012], ["Si", 0.1636, 0.8316, 0.0051], ["Si", 0.0018, 0.001, 0.9983], ["Si", 0.1681, 0.3355, 0.0001], ["Si", 0.3361, 0.6714, 0.9994], ["Si", 0.3344, 0.1703, 0.9996], ["Si", 0.5015, 0.5022, 0.9963], ["Si", 0.6673, 0.8373, 0.9996], ["Si", 0.4994, 0.0001, 0.9994], ["Si", 0.6689, 0.3323, 0.9995], ["Si", 0.8311, 0.6657, 0.9987], ["Si", 0.8367, 0.1675, 1.0], ["C", 0.1687, 0.6671, 0.0149], ["C", 0.3339, 0.0024, 0.0136], ["C", 0.1669, 0.1674, 0.0131], ["C", 0.3363, 0.5028, 0.0123], ["C", 0.5006, 0.8362, 0.0135], ["C", 0.5021, 0.3362, 0.0122], ["C", 0.6656, 0.6674, 0.0122], ["C", 0.8365, 0.0011, 0.0133], ["C", 0.6671, 0.1652, 0.0131], ["C", 0.8337, 0.5012, 0.0135], ["C", 0.996, 0.833, 0.0135], ["C", 0.0014, 0.3354, 0.0138], ["Si", 0.1672, 0.6666, 0.0546], ["Si", 0.3336, 0.0005, 0.054], ["Si", 0.1665, 0.1668, 0.0534], ["Si", 0.3346, 0.5007, 0.053], ["Si", 0.5003, 0.8339, 0.0536], ["Si", 0.5004, 0.3345, 0.0529], ["Si", 0.6659, 0.6662, 0.0529], ["Si", 0.8341, 0.0001, 0.0534], ["Si", 0.6666, 0.1661, 0.0534], ["Si", 0.8329, 0.5001, 0.0536], ["Si", 0.9988, 0.8332, 0.0539], ["Si", 0.0001, 0.3334, 0.0538], ["C", 0.1667, 0.5, 0.067], ["C", 0.3333, 0.8333, 0.067], ["C", 0.1667, 1.0, 0.067], ["C", 0.3333, 0.3333, 0.067], ["C", 0.5, 0.6667, 0.067], ["C", 0.5, 0.1667, 0.067], ["C", 0.6667, 0.5, 0.067], ["C", 0.8333, 0.8333, 0.067], ["C", 0.6667, 1.0, 0.067], ["C", 0.8333, 0.3333, 0.067], ["C", 0.0, 0.6667, 0.067], ["C", 0.0, 0.1667, 0.067], ["Si", 0.1667, 0.5, 0.1074], ["Si", 0.3333, 0.8333, 0.1074], ["Si", 0.1667, 1.0, 0.1074], ["Si", 0.3333, 0.3333, 0.1074], ["Si", 0.5, 0.6667, 0.1074], ["Si", 0.5, 0.1667, 0.1074], ["Si", 0.6667, 0.5, 0.1074], ["Si", 0.8333, 0.8333, 0.1074], ["Si", 0.6667, 1.0, 0.1074], ["Si", 0.8333, 0.3333, 0.1074], ["Si", 0.0, 0.6667, 0.1074], ["Si", 0.0, 0.1667, 0.1074], ["C", 0.1667, 0.6667, 0.1209], ["C", 0.3333, 0.0, 0.1209], ["C", 0.1667, 0.1667, 0.1209], ["C", 0.3333, 0.5, 0.1209], ["C", 0.5, 0.8333, 0.1209], ["C", 0.5, 0.3333, 0.1209], ["C", 0.6667, 0.6667, 0.1209], ["C", 0.8333, 0.0, 0.1209], ["C", 0.6667, 0.1667, 0.1209], ["C", 0.8333, 0.5, 0.1209], ["C", 0.0, 0.8333, 0.1209], ["C", 0.0, 0.3333, 0.1209], ["Si", 0.1667, 0.6667, 0.1612], ["Si", 0.3333, 0.0, 0.1612], ["Si", 0.1667, 0.1667, 0.1612], ["Si", 0.3333, 0.5, 0.1612], ["Si", 0.5, 0.8333, 0.1612], ["Si", 0.5, 0.3333, 0.1612], ["Si", 0.6667, 0.6667, 0.1612], ["Si", 0.8333, 0.0, 0.1612], ["Si", 0.6667, 0.1667, 0.1612], ["Si", 0.8333, 0.5, 0.1612], ["Si", 0.0, 0.8333, 0.1612], ["Si", 0.0, 0.3333, 0.1612], ["C", 1.0, 0.5, 0.1745], ["C", 0.1667, 0.8333, 0.1745], ["C", 0.0, 0.0, 0.1745], ["C", 0.1667, 0.3333, 0.1745], ["C", 0.3333, 0.6667, 0.1745], ["C", 0.3333, 0.1667, 0.1745], ["C", 0.5, 0.5, 0.1745], ["C", 0.6667, 0.8333, 0.1745], ["C", 0.5, 1.0, 0.1745], ["C", 0.6667, 0.3333, 0.1745], ["C", 0.8333, 0.6667, 0.1745], ["C", 0.8333, 0.1667, 0.1745], ["Si", 1.0, 0.5, 0.2149], ["Si", 0.1667, 0.8333, 0.2149], ["Si", 0.0, 0.0, 0.2149], ["Si", 0.1667, 0.3333, 0.2149], ["Si", 0.3333, 0.6667, 0.2149], ["Si", 0.3333, 0.1667, 0.2149], ["Si", 0.5, 0.5, 0.2149], ["Si", 0.6667, 0.8333, 0.2149], ["Si", 0.5, 1.0, 0.2149], ["Si", 0.6667, 0.3333, 0.2149], ["Si", 0.8333, 0.6667, 0.2149], ["Si", 0.8333, 0.1667, 0.2149], ["C", 0.1667, 0.6667, 0.2283], ["C", 0.3333, 0.0, 0.2283], ["C", 0.1667, 0.1667, 0.2283], ["C", 0.3333, 0.5, 0.2283], ["C", 0.5, 0.8333, 0.2283], ["C", 0.5, 0.3333, 0.2283], ["C", 0.6667, 0.6667, 0.2283], ["C", 0.8333, 0.0, 0.2283], ["C", 0.6667, 0.1667, 0.2283], ["C", 0.8333, 0.5, 0.2283], ["C", 0.0, 0.8333, 0.2283], ["C", 0.0, 0.3333, 0.2283], ["H", 0.1667, 0.6667, 0.2512], ["H", 0.3333, 0.0, 0.2512], ["H", 0.1667, 0.1667, 0.2512], ["H", 0.3333, 0.5, 0.2512], ["H", 0.5, 0.8333, 0.2512], ["H", 0.5, 0.3333, 0.2512], ["H", 0.6667, 0.6667, 0.2512], ["H", 0.8333, 0.0, 0.2512], ["H", 0.6667, 0.1667, 0.2512], ["H", 0.8333, 0.5, 0.2512], ["H", 0.0, 0.8333, 0.2512], ["H", 0.0, 0.3333, 0.2512], ["La", 0.7382, 0.7056, 0.7907], ["O", 0.5143, 0.5621, 0.8135], ["O", 0.3269, 0.1756, 0.6206], ["O", 0.1609, 0.8224, 0.6195], ["La", 0.4184, 0.1287, 0.8656], ["O", 0.8842, 0.1929, 0.8436], ["O", 0.514, 0.5161, 0.6198], ["La", 0.7017, 0.7469, 0.9279], ["O", 0.6656, 0.318, 0.909], ["O", 0.8077, 0.1405, 0.6185], ["O", 0.5371, 0.0078, 0.885], ["O", 0.2655, 0.5858, 0.8551], ["La", 0.0277, 0.7769, 0.8695], ["O", 0.9044, 0.6861, 0.6791], ["Er", 0.1285, 0.0319, 0.7609], ["O", 0.5445, 0.7215, 0.8837], ["Er", 0.7895, 0.0618, 0.77], ["O", 0.2662, 0.6903, 0.7026], ["O", 0.2632, 0.8862, 0.8536], ["O", 0.0236, 0.5928, 0.7399], ["Er", 0.7053, 0.4544, 0.8743], ["O", 0.6223, 0.2883, 0.8419], ["O", 0.6885, 0.55, 0.7373], ["La", 0.0558, 0.3851, 0.8683], ["O", 0.4798, 0.3934, 0.8849], ["O", 0.8061, 0.0066, 0.9107], ["Er", 0.8429, 0.4915, 0.9371], ["O", 0.1927, 0.7191, 0.9116], ["O", 0.8463, 0.0561, 0.6734], ["Er", 0.0169, 0.0784, 0.8232], ["O", 0.8465, 0.1677, 0.9654], ["Er", 0.978, 0.259, 0.6491], ["O", 0.6974, 0.2075, 0.7834], ["La", 0.726, 0.9537, 0.8617], ["O", 0.8867, 0.3669, 0.6767], ["O", 0.9981, 0.4955, 0.6224], ["Er", 0.8125, 0.4866, 0.6503], ["O", 0.4404, 0.2891, 0.678], ["Er", 0.3603, 0.78, 0.8792], ["O", 0.3547, 0.2181, 0.759], ["La", 0.2623, 0.4324, 0.7885], ["O", 0.6007, 0.2542, 0.728], ["La", 0.6412, 0.894, 0.6479], ["O", 0.8928, 0.2652, 0.7382], ["Er", 0.8017, 0.4258, 0.7507], ["O", 0.5314, 0.99, 0.6739], ["O", 0.3448, 0.4775, 0.7346], ["La", 0.7191, 0.1423, 0.7031], ["O", 0.3275, 0.6805, 0.9653], ["O", 0.2865, 0.0847, 0.9089], ["Er", 0.3479, 0.3765, 0.6478], ["O", 0.8333, 0.6451, 0.904], ["O", 0.5967, 0.745, 0.6904], ["Er", 0.7814, 0.753, 0.7126], ["O", 0.0159, 0.5198, 0.9668], ["O", 0.2036, 0.3493, 0.9099], ["O", 0.008, 0.9073, 0.7244], ["O", 0.6803, 0.3281, 0.9651], ["Er", 0.4138, 0.5043, 0.8549], ["Er", 0.4718, 0.369, 0.7236], ["Er", 0.1755, 0.5162, 0.9367], ["O", 0.5784, 0.9793, 0.7421], ["O", 0.3136, 0.6602, 0.7707], ["O", 0.0348, 0.8984, 0.7994], ["O", 0.0635, 0.4574, 0.8026], ["O", 0.7111, 0.8252, 0.7519], ["O", 0.4905, 0.9885, 0.6193], ["Er", 0.4652, 0.7422, 0.7317], ["O", 0.5016, 0.5001, 0.961], ["Er", 0.1328, 0.7971, 0.7146], ["Er", 0.4809, 0.0979, 0.7612], ["O", 0.8425, 0.5406, 0.7914], ["O", 0.1641, 0.3265, 0.6183], ["Er", 0.0205, 0.8638, 0.6475], ["O", 0.3313, 0.1627, 0.965], ["La", 0.2544, 0.9255, 0.9436], ["O", 0.2528, 0.909, 0.7537], ["O", 0.926, 0.5284, 0.8555], ["Er", 0.3792, 0.317, 0.9278], ["Er", 0.0016, 0.1616, 0.9347], ["O", 0.0098, 0.9991, 0.9634], ["O", 0.8466, 0.674, 0.6207], ["Er", 0.4186, 0.0891, 0.6535], ["La", 0.6701, 0.1255, 0.9292], ["O", 0.2145, 0.2975, 0.8371], ["O", 0.6559, 0.3247, 0.6213], ["O", 0.9889, 0.0052, 0.6195], ["O", 0.216, 0.9089, 0.6722], ["O", 0.9532, 0.3617, 0.917], ["O", 0.0386, 0.1639, 0.7791], ["O", 0.1894, 0.4194, 0.6717], ["La", 0.1188, 0.4437, 0.7187], ["La", 0.1275, 0.6894, 0.7876], ["O", 0.9342, 0.9235, 0.8608], ["O", 0.483, 0.9991, 0.9644], ["O", 0.7739, 0.9378, 0.8101], ["O", 0.8325, 0.6645, 0.964], ["La", 0.2216, 0.6747, 0.6538], ["Er", 0.827, 0.3547, 0.8177], ["O", 0.6642, 0.8465, 0.9654], ["O", 0.3643, 0.6753, 0.6197], ["O", 0.1659, 0.3355, 0.9652]]}, "structure_after_r2scan": {"lattice_angstrom": [[9.228, 5.328, 0.0], [-9.228, 5.328, 0.0], [0.0, 0.0, 46.868]], "sites_fractional": [["Si", 0.9984, 0.4973, 0.5867], ["Si", 0.1663, 0.8306, 0.5851], ["Si", 0.9978, 0.9987, 0.5853], ["Si", 0.1634, 0.3292, 0.5842], ["Si", 0.3375, 0.6641, 0.5854], ["Si", 0.3296, 0.1667, 0.586], ["Si", 0.499, 0.4983, 0.5859], ["Si", 0.6666, 0.8322, 0.5758], ["Si", 0.4973, 0.0011, 0.5854], ["Si", 0.6622, 0.3301, 0.5867], ["Si", 0.8379, 0.6678, 0.5859], ["Si", 0.8257, 0.163, 0.5844], ["C", 0.1677, 0.6635, 0.5726], ["C", 0.3309, 0.9996, 0.5719], ["C", 0.1637, 0.1639, 0.5712], ["C", 0.3329, 0.4976, 0.5715], ["C", 0.4994, 0.8336, 0.571], ["C", 0.4982, 0.3322, 0.5721], ["C", 0.6679, 0.6648, 0.5719], ["C", 0.8329, 0.9998, 0.5704], ["C", 0.6626, 0.1658, 0.5713], ["C", 0.8321, 0.4983, 0.5727], ["C", 0.0004, 0.833, 0.5714], ["C", 0.9963, 0.331, 0.5719], ["Si", 0.1663, 0.6652, 0.5318], ["Si", 0.3329, 0.0008, 0.5316], ["Si", 0.1666, 0.1658, 0.5313], ["Si", 0.3327, 0.4988, 0.5314], ["Si", 0.4992, 0.8337, 0.5301], ["Si", 0.4991, 0.3325, 0.5318], ["Si", 0.667, 0.6653, 0.5304], ["Si", 0.8341, 0.0008, 0.5299], ["Si", 0.6656, 0.1674, 0.5313], ["Si", 0.8335, 0.4995, 0.5319], ["Si", 0.0008, 0.8334, 0.5314], ["Si", 0.9991, 0.3336, 0.5315], ["C", 0.1667, 0.5, 0.5177], ["C", 0.3333, 0.8333, 0.5177], ["C", 0.1667, 1.0, 0.5177], ["C", 0.3333, 0.3333, 0.5177], ["C", 0.5, 0.6667, 0.5177], ["C", 0.5, 0.1667, 0.5177], ["C", 0.6667, 0.5, 0.5177], ["C", 0.8333, 0.8333, 0.5177], ["C", 0.6667, 1.0, 0.5177], ["C", 0.8333, 0.3333, 0.5177], ["C", 0.0, 0.6667, 0.5177], ["C", 0.0, 0.1667, 0.5177], ["Si", 0.1667, 0.5, 0.4773], ["Si", 0.3333, 0.8333, 0.4773], ["Si", 0.1667, 1.0, 0.4773], ["Si", 0.3333, 0.3333, 0.4773], ["Si", 0.5, 0.6667, 0.4773], ["Si", 0.5, 0.1667, 0.4773], ["Si", 0.6667, 0.5, 0.4773], ["Si", 0.8333, 0.8333, 0.4773], ["Si", 0.6667, 1.0, 0.4773], ["Si", 0.8333, 0.3333, 0.4773], ["Si", 0.0, 0.6667, 0.4773], ["Si", 0.0, 0.1667, 0.4773], ["C", 0.1667, 0.6667, 0.4638], ["C", 0.3333, 0.0, 0.4638], ["C", 0.1667, 0.1667, 0.4638], ["C", 0.3333, 0.5, 0.4638], ["C", 0.5, 0.8333, 0.4638], ["C", 0.5, 0.3333, 0.4638], ["C", 0.6667, 0.6667, 0.4638], ["C", 0.8333, 0.0, 0.4638], ["C", 0.6667, 0.1667, 0.4638], ["C", 0.8333, 0.5, 0.4638], ["C", 0.0, 0.8333, 0.4638], ["C", 0.0, 0.3333, 0.4638], ["Si", 0.1667, 0.6667, 0.4235], ["Si", 0.3333, 0.0, 0.4235], ["Si", 0.1667, 0.1667, 0.4235], ["Si", 0.3333, 0.5, 0.4235], ["Si", 0.5, 0.8333, 0.4235], ["Si", 0.5, 0.3333, 0.4235], ["Si", 0.6667, 0.6667, 0.4235], ["Si", 0.8333, 0.0, 0.4235], ["Si", 0.6667, 0.1667, 0.4235], ["Si", 0.8333, 0.5, 0.4235], ["Si", 0.0, 0.8333, 0.4235], ["Si", 0.0, 0.3333, 0.4235], ["C", 1.0, 0.5, 0.4102], ["C", 0.1667, 0.8333, 0.4102], ["C", 0.0, 0.0, 0.4102], ["C", 0.1667, 0.3333, 0.4102], ["C", 0.3333, 0.6667, 0.4102], ["C", 0.3333, 0.1667, 0.4102], ["C", 0.5, 0.5, 0.4102], ["C", 0.6667, 0.8333, 0.4102], ["C", 0.5, 1.0, 0.4102], ["C", 0.6667, 0.3333, 0.4102], ["C", 0.8333, 0.6667, 0.4102], ["C", 0.8333, 0.1667, 0.4102], ["Si", 1.0, 0.5, 0.3698], ["Si", 0.1667, 0.8333, 0.3698], ["Si", 0.0, 0.0, 0.3698], ["Si", 0.1667, 0.3333, 0.3698], ["Si", 0.3333, 0.6667, 0.3698], ["Si", 0.3333, 0.1667, 0.3698], ["Si", 0.5, 0.5, 0.3698], ["Si", 0.6667, 0.8333, 0.3698], ["Si", 0.5, 1.0, 0.3698], ["Si", 0.6667, 0.3333, 0.3698], ["Si", 0.8333, 0.6667, 0.3698], ["Si", 0.8333, 0.1667, 0.3698], ["C", 0.1667, 0.6667, 0.3564], ["C", 0.3333, 0.0, 0.3564], ["C", 0.1667, 0.1667, 0.3564], ["C", 0.3333, 0.5, 0.3564], ["C", 0.5, 0.8333, 0.3564], ["C", 0.5, 0.3333, 0.3564], ["C", 0.6667, 0.6667, 0.3564], ["C", 0.8333, 0.0, 0.3564], ["C", 0.6667, 0.1667, 0.3564], ["C", 0.8333, 0.5, 0.3564], ["C", 0.0, 0.8333, 0.3564], ["C", 0.0, 0.3333, 0.3564], ["H", 0.1667, 0.6667, 0.3335], ["H", 0.3333, 0.0, 0.3335], ["H", 0.1667, 0.1667, 0.3335], ["H", 0.3333, 0.5, 0.3335], ["H", 0.5, 0.8333, 0.3335], ["H", 0.5, 0.3333, 0.3335], ["H", 0.6667, 0.6667, 0.3335], ["H", 0.8333, 0.0, 0.3335], ["H", 0.6667, 0.1667, 0.3335], ["H", 0.8333, 0.5, 0.3335], ["H", 0.0, 0.8333, 0.3335], ["H", 0.0, 0.3333, 0.3335], ["Si", 0.0009, 0.5023, 0.0009], ["Si", 0.1652, 0.831, 0.01], ["Si", 0.003, 0.0032, 0.9979], ["Si", 0.1674, 0.3364, 0.0001], ["Si", 0.338, 0.6699, 0.9995], ["Si", 0.334, 0.1727, 0.9996], ["Si", 0.501, 0.5008, 0.9962], ["Si", 0.6675, 0.8364, 0.9992], ["Si", 0.4982, 0.9978, 0.999], ["Si", 0.6687, 0.3313, 0.999], ["Si", 0.8306, 0.6633, 0.9982], ["Si", 0.836, 0.1666, 1.0], ["C", 0.1691, 0.6665, 0.0147], ["C", 0.3326, 0.0018, 0.0132], ["C", 0.1668, 0.1684, 0.0131], ["C", 0.3363, 0.5018, 0.0125], ["C", 0.5011, 0.8354, 0.0134], ["C", 0.5026, 0.3355, 0.0122], ["C", 0.6664, 0.6669, 0.0118], ["C", 0.8367, 0.0003, 0.013], ["C", 0.6658, 0.1638, 0.0127], ["C", 0.8333, 0.5004, 0.0133], ["C", 0.9979, 0.8329, 0.0124], ["C", 0.0005, 0.3355, 0.0137], ["Si", 0.1672, 0.6655, 0.055], ["Si", 0.3342, 0.0012, 0.0545], ["Si", 0.1663, 0.1675, 0.0533], ["Si", 0.335, 0.5004, 0.0529], ["Si", 0.501, 0.8338, 0.0533], ["Si", 0.5005, 0.3348, 0.0528], ["Si", 0.6656, 0.6655, 0.0526], ["Si", 0.8343, 0.0003, 0.0531], ["Si", 0.6667, 0.1656, 0.0531], ["Si", 0.8322, 0.4993, 0.0533], ["Si", 0.9981, 0.8332, 0.0542], ["Si", 0.9996, 0.3333, 0.0536], ["C", 0.1667, 0.5, 0.067], ["C", 0.3333, 0.8333, 0.067], ["C", 0.1667, 1.0, 0.067], ["C", 0.3333, 0.3333, 0.067], ["C", 0.5, 0.6667, 0.067], ["C", 0.5, 0.1667, 0.067], ["C", 0.6667, 0.5, 0.067], ["C", 0.8333, 0.8333, 0.067], ["C", 0.6667, 1.0, 0.067], ["C", 0.8333, 0.3333, 0.067], ["C", 0.0, 0.6667, 0.067], ["C", 0.0, 0.1667, 0.067], ["Si", 0.1667, 0.5, 0.1074], ["Si", 0.3333, 0.8333, 0.1074], ["Si", 0.1667, 1.0, 0.1074], ["Si", 0.3333, 0.3333, 0.1074], ["Si", 0.5, 0.6667, 0.1074], ["Si", 0.5, 0.1667, 0.1074], ["Si", 0.6667, 0.5, 0.1074], ["Si", 0.8333, 0.8333, 0.1074], ["Si", 0.6667, 1.0, 0.1074], ["Si", 0.8333, 0.3333, 0.1074], ["Si", 0.0, 0.6667, 0.1074], ["Si", 0.0, 0.1667, 0.1074], ["C", 0.1667, 0.6667, 0.1209], ["C", 0.3333, 0.0, 0.1209], ["C", 0.1667, 0.1667, 0.1209], ["C", 0.3333, 0.5, 0.1209], ["C", 0.5, 0.8333, 0.1209], ["C", 0.5, 0.3333, 0.1209], ["C", 0.6667, 0.6667, 0.1209], ["C", 0.8333, 0.0, 0.1209], ["C", 0.6667, 0.1667, 0.1209], ["C", 0.8333, 0.5, 0.1209], ["C", 0.0, 0.8333, 0.1209], ["C", 0.0, 0.3333, 0.1209], ["Si", 0.1667, 0.6667, 0.1612], ["Si", 0.3333, 0.0, 0.1612], ["Si", 0.1667, 0.1667, 0.1612], ["Si", 0.3333, 0.5, 0.1612], ["Si", 0.5, 0.8333, 0.1612], ["Si", 0.5, 0.3333, 0.1612], ["Si", 0.6667, 0.6667, 0.1612], ["Si", 0.8333, 0.0, 0.1612], ["Si", 0.6667, 0.1667, 0.1612], ["Si", 0.8333, 0.5, 0.1612], ["Si", 0.0, 0.8333, 0.1612], ["Si", 0.0, 0.3333, 0.1612], ["C", 1.0, 0.5, 0.1745], ["C", 0.1667, 0.8333, 0.1745], ["C", 0.0, 0.0, 0.1745], ["C", 0.1667, 0.3333, 0.1745], ["C", 0.3333, 0.6667, 0.1745], ["C", 0.3333, 0.1667, 0.1745], ["C", 0.5, 0.5, 0.1745], ["C", 0.6667, 0.8333, 0.1745], ["C", 0.5, 1.0, 0.1745], ["C", 0.6667, 0.3333, 0.1745], ["C", 0.8333, 0.6667, 0.1745], ["C", 0.8333, 0.1667, 0.1745], ["Si", 1.0, 0.5, 0.2149], ["Si", 0.1667, 0.8333, 0.2149], ["Si", 0.0, 0.0, 0.2149], ["Si", 0.1667, 0.3333, 0.2149], ["Si", 0.3333, 0.6667, 0.2149], ["Si", 0.3333, 0.1667, 0.2149], ["Si", 0.5, 0.5, 0.2149], ["Si", 0.6667, 0.8333, 0.2149], ["Si", 0.5, 1.0, 0.2149], ["Si", 0.6667, 0.3333, 0.2149], ["Si", 0.8333, 0.6667, 0.2149], ["Si", 0.8333, 0.1667, 0.2149], ["C", 0.1667, 0.6667, 0.2283], ["C", 0.3333, 0.0, 0.2283], ["C", 0.1667, 0.1667, 0.2283], ["C", 0.3333, 0.5, 0.2283], ["C", 0.5, 0.8333, 0.2283], ["C", 0.5, 0.3333, 0.2283], ["C", 0.6667, 0.6667, 0.2283], ["C", 0.8333, 0.0, 0.2283], ["C", 0.6667, 0.1667, 0.2283], ["C", 0.8333, 0.5, 0.2283], ["C", 0.0, 0.8333, 0.2283], ["C", 0.0, 0.3333, 0.2283], ["H", 0.1667, 0.6667, 0.2512], ["H", 0.3333, 0.0, 0.2512], ["H", 0.1667, 0.1667, 0.2512], ["H", 0.3333, 0.5, 0.2512], ["H", 0.5, 0.8333, 0.2512], ["H", 0.5, 0.3333, 0.2512], ["H", 0.6667, 0.6667, 0.2512], ["H", 0.8333, 0.0, 0.2512], ["H", 0.6667, 0.1667, 0.2512], ["H", 0.8333, 0.5, 0.2512], ["H", 0.0, 0.8333, 0.2512], ["H", 0.0, 0.3333, 0.2512], ["La", 0.7328, 0.7006, 0.7916], ["O", 0.5138, 0.5617, 0.8159], ["O", 0.3249, 0.1732, 0.6211], ["O", 0.1607, 0.8213, 0.6199], ["La", 0.4245, 0.1259, 0.8661], ["O", 0.8852, 0.1892, 0.8427], ["O", 0.5072, 0.5081, 0.6203], ["La", 0.7082, 0.7487, 0.9274], ["O", 0.6749, 0.3162, 0.9081], ["O", 0.8119, 0.1426, 0.6184], ["O", 0.5395, 0.0017, 0.8855], ["O", 0.2651, 0.5821, 0.858], ["La", 0.0275, 0.7709, 0.8669], ["O", 0.9076, 0.6895, 0.6789], ["Er", 0.131, 0.0251, 0.7625], ["O", 0.545, 0.7178, 0.884], ["Er", 0.7895, 0.0582, 0.7705], ["O", 0.2729, 0.6969, 0.7034], ["O", 0.269, 0.8795, 0.8545], ["O", 0.0214, 0.5946, 0.7395], ["Er", 0.7058, 0.4516, 0.8746], ["O", 0.6255, 0.2866, 0.8424], ["O", 0.6871, 0.5419, 0.7363], ["La", 0.0539, 0.3804, 0.8684], ["O", 0.4822, 0.3909, 0.8857], ["O", 0.8111, 0.0096, 0.9108], ["Er", 0.8443, 0.4868, 0.9367], ["O", 0.1965, 0.7207, 0.9131], ["O", 0.8545, 0.0783, 0.673], ["Er", 0.0163, 0.0756, 0.8233], ["O", 0.8457, 0.1658, 0.9655], ["Er", 0.9776, 0.2767, 0.6487], ["O", 0.6953, 0.1974, 0.7844], ["La", 0.7265, 0.9512, 0.8618], ["O", 0.8837, 0.3742, 0.6766], ["O", 0.9952, 0.4923, 0.6225], ["Er", 0.8134, 0.4907, 0.6497], ["O", 0.4312, 0.2828, 0.6785], ["Er", 0.3608, 0.7773, 0.8812], ["O", 0.3526, 0.2099, 0.7585], ["La", 0.259, 0.4276, 0.7896], ["O", 0.6005, 0.2525, 0.7295], ["La", 0.6521, 0.9105, 0.6491], ["O", 0.8967, 0.2707, 0.7397], ["Er", 0.8031, 0.4256, 0.7508], ["O", 0.5378, 0.0004, 0.6742], ["O", 0.3532, 0.4783, 0.7337], ["La", 0.7247, 0.1497, 0.7043], ["O", 0.3269, 0.6746, 0.9655], ["O", 0.2949, 0.0871, 0.9102], ["Er", 0.3407, 0.3688, 0.6477], ["O", 0.8368, 0.6395, 0.9036], ["O", 0.6119, 0.7636, 0.6922], ["Er", 0.7822, 0.7464, 0.7141], ["O", 0.0182, 0.5246, 0.9665], ["O", 0.2064, 0.3487, 0.9106], ["O", 0.0038, 0.8955, 0.7276], ["O", 0.6823, 0.3284, 0.9647], ["Er", 0.4115, 0.5005, 0.8566], ["Er", 0.4692, 0.3611, 0.7239], ["Er", 0.1759, 0.5174, 0.9371], ["O", 0.5812, 0.9777, 0.7428], ["O", 0.3079, 0.6513, 0.7693], ["O", 0.0481, 0.9006, 0.8016], ["O", 0.0622, 0.4536, 0.8036], ["O", 0.7061, 0.8162, 0.7526], ["O", 0.4899, 0.9908, 0.6197], ["Er", 0.47, 0.7433, 0.7319], ["O", 0.4993, 0.4958, 0.9609], ["Er", 0.136, 0.7994, 0.7152], ["Er", 0.484, 0.095, 0.7613], ["O", 0.8404, 0.5331, 0.7913], ["O", 0.1602, 0.323, 0.6187], ["Er", 0.0225, 0.861, 0.6474], ["O", 0.3302, 0.1661, 0.965], ["La", 0.2368, 0.929, 0.9439], ["O", 0.2553, 0.907, 0.7539], ["O", 0.9212, 0.5206, 0.8549], ["Er", 0.3793, 0.3189, 0.9281], ["Er", 0.0015, 0.1689, 0.9351], ["O", 0.0144, 0.0023, 0.9629], ["O", 0.8483, 0.6739, 0.6207], ["Er", 0.4163, 0.0886, 0.6541], ["La", 0.6649, 0.1184, 0.9299], ["O", 0.2129, 0.2978, 0.8373], ["O", 0.659, 0.3274, 0.6215], ["O", 0.9799, 0.9931, 0.6196], ["O", 0.2169, 0.9145, 0.673], ["O", 0.9567, 0.3595, 0.9186], ["O", 0.0364, 0.1535, 0.7793], ["O", 0.1901, 0.4269, 0.6711], ["La", 0.1272, 0.4493, 0.7197], ["La", 0.1237, 0.6848, 0.7873], ["O", 0.9333, 0.9182, 0.86], ["O", 0.4729, 0.9946, 0.9643], ["O", 0.778, 0.9353, 0.8097], ["O", 0.8358, 0.6622, 0.9635], ["La", 0.2257, 0.6757, 0.6544], ["Er", 0.8248, 0.3495, 0.8177], ["O", 0.6642, 0.8443, 0.9649], ["O", 0.3657, 0.6759, 0.6197], ["O", 0.163, 0.3375, 0.9653]]}, "definitions": "The barrier for holes is the channel's valence edge less the insulator's, and that for electrons is the insulator's conduction edge less the channel's. By our own rule, the glass's valence edge passes over one filled level for every 20 anions, which in oxides usually puts it 0.2 to 0.7 eV under the highest, and with nitrogen can put it further. Its conduction edge passes over up to as many empty levels that are spread over fewer than ten atoms.", "run_times": ["r²SCAN and HSE06 on the channel's crystal in our DFT code (8 atoms): 8 s on 16 vCPUs (Intel Xeon).", "melt, quench and vibrations of the glass with PET-MAD, 6 runs (95 atoms): 1,516 to 1,742 s each on 4 vCPUs (AMD EPYC).", "r²SCAN relaxation of the glass in our DFT code, 6 runs (95 atoms): 236 to 958 s each on 16 vCPUs (Intel Xeon).", "levels of the glass in our DFT code, once with HSE06 and twice with dielectric-dependent PBE0, 6 runs (95 atoms): 348 to 632 s each on 16 vCPUs (Intel Xeon).", "melt and quench of the insulator on the channel with PET-MAD, 10 runs (270 atoms): 1,039 to 1,604 s each on 16 vCPUs (AMD EPYC).", "r²SCAN relaxation of the stack in our DFT code, 10 runs (366 atoms): 341 to 584 s each on 16 vCPUs (Intel Xeon)."]}